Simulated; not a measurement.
{"formula": "Sr2GeO4", "space_group": "Pna2_1", "property": "point defect", "of": {"defect": "O vacancy", "site": ["O", "4a", 0.2478, 0.5074, 0.3624]}, "method": {"name": "HSE06 supercell at one k-point, with the atoms held where r²SCAN left them after a search in PBEsol, and corrected for its size", "program": "VASP 6.6.1, with our DFT code for the band gap and the permittivities, and pydefect 0.10.1 for the correction", "known_error": "Seven anion vacancies' levels were 0.5 eV from measured ones on average."}, "notes": ["The remaining notes are on the crystal's structure and ground state.", "The gap in r²SCAN is typically 20 to 30% too narrow, by our tests."], "caution": "Some of these results are doubtful; see the notes after them.", "structure": {"cell": {"a": 14.306, "b": 5.877, "c": 9.936}, "sites": [["Sr", "4a", 0.0442, 0.2237, 0], ["Sr", "4a", 0.1209, 0.203, 0.3672], ["Sr", "4a", 0.1286, 0.728, 0.7721], ["Sr", "4a", 0.2035, 0.7088, 0.142], ["Ge", "4a", 0.0207, 0.2723, 0.6536], ["Ge", "4a", 0.2355, 0.7188, 0.486], ["O", "4a", 0.005, 0.0458, 0.7651], ["O", "4a", 0.0301, 0.4782, 0.2221], ["O", "4a", 0.0433, 0.7865, 0.0051], ["O", "4a", 0.1232, 0.82, 0.5186], ["O", "4a", 0.1364, 0.3313, 0.6134], ["O", "4a", 0.2025, 0.1444, 0.135], ["O", "4a", 0.2038, 0.4652, 0.9305], ["O", "4a", 0.2478, 0.5074, 0.3624]], "relaxed_in": "r²SCAN", "starting_structure": "a calculated one from the Materials Project"}, "values": {"host_band_gap_eV": 5.47, "stable_charges": [2, 0], "further_charges_may_be_stable": true, "transition_levels": [{"charges": "+2/0", "above_valence_band_eV": 3.03, "below_conduction_band_eV": 2.44}]}, "ground_state": {"method": "r²SCAN", "program": "our DFT code", "energy_above_hull_meV_per_atom": 0, "magnetic_order": "none"}, "notes_on_the_results": {"notes": ["Charges from +2 to 0 were calculated, in a supercell of 112 atoms whose images lie 11.5 Å apart. There, at one mean-value k-point, away from Γ, VASP relaxed eight defect structures with PBEsol, and then, with r²SCAN, the best at each charge that the defect held. A relaxation stops, often at its first step in the second functional, once it is predicted to gain under 4 meV more in the first or 8 meV in the second, and that gain is counted. One that runs out of steps may have up to 50 meV left. The size correction (after Kumagai and Oba) uses a static permittivity of 12.1 to 13.5 by axis. Of three sites it is on the one that is lowest at a charge of +2, by 0.49 and 1.15 eV in PBEsol. Its other charges were started only there, and on another site its levels may differ. Of the eight sites that O has, only three were calculated.", "VASP then ran HSE06 on three of the defect's structures and on the perfect cell, with the atoms held. Those are the states that were stable in r²SCAN or might become so, and the hybrid hasn't tested any other charge. The valence-band top is the perfect cell's highest level, moved by r²SCAN's step from its k-point to the true top, and the gap of 5.5 eV is HSE06's by our DFT code.", "As the Fermi level rises through the gap, the defect's charge goes from +2 to 0. (+2/0) lies 3.03 eV above the valence-band top and 2.44 eV below the conduction-band bottom. It takes more than one electron at once (negative U), and there the charge +1 lies 0.75 eV higher. No negative state was found to be stable in the gap.", "Counting from the valence-band top, the study from r²SCAN's energies, in the same gap, has (+2/0) at 2.92 eV.", "At a charge of +2, one O atom nearby moves 2.9 Å, into the empty site (so that the vacancy is then on that atom's site), and then has 1 Ge at 1.74 Å and 2 Sr at 2.54 to 2.62 Å. At a charge of 0, its nearest Ge (at first 1.76 Å away) moves about 0.2 Å inwards.", "No run was made at a negative charge, since the search stops where PBEsol shows no level of the defect's own for more electrons, so such a state isn't ruled out.", "At a charge of +2 the vacancy has moved from the site that is named to a neighbouring one, which may be of another kind. Only the nearest neighbours are listed, so longer bonds may be left out.", "HSE06 often makes so wide a gap too narrow, by a few tenths of an eV or, in the widest, by over 2 eV, so levels may lie further from one edge or both than is given, and one just inside the true gap may be missed."]}, "run_times": {"this_property": ["Our DFT code, r²SCAN single point (56 atoms, 12 k-points): 36 s on 4 vCPUs (AMD EPYC).", "Our DFT code, HSE06 single point (56 atoms, 8 k-points): 2.8 min on 32 vCPUs (AMD EPYC).", "Our DFT code, r²SCAN single point with band energies (56 atoms, 30 k-points, bands at 4 k-points): 22 s on 16 vCPUs (AMD EPYC).", "Our DFT code, r²SCAN DFPT Γ-point phonons, permittivity and Born charges with their ground state (56 atoms, 12 k-points, further k-points of its own for the field's response): 6.8 min on 16 vCPUs (AMD EPYC).", "pydefect, finite-size charge corrections, 10 runs: 2 to 4 s each on 4 vCPUs, summing to 29 s.", "Its runs, timed or not, include those on the perfect crystal, and the semilocal search for the defect's structures."]}}